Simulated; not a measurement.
{"step": "SiH2Br* → SiHBr* + H*", "face": "C49-TiSi₂(021)", "about": "Part of a network of reactions for the thermal atomic layer deposition of TiSi2 on itself. The slab was cut from the crystal at rev-vdW-DF2's lattice (a = 3.537, b = 13.585, c = 3.572 Å), and is 8.6 Å thick, with its lowest 56% of atoms held and Si outermost. In rev-vdW-DF2 it had the lowest surface energy, by only 0.1%, of 34 endings of 9 low-index faces that aren't polar, each in its smallest cell, at chemical potentials midway between those of the film's equilibria with its two neighbouring solids. In rev-vdW-DF2's tests of this slab with Cl, CO and an adatom, a finer k-mesh than the energies' moved an energy of adsorption by up to 0.010 eV (0.7%), a wider cell (where the site was the same) by 0.01 eV (0.8%), and more held layers by 0.04 eV (3.3%), where the percentages are of those energies' mean size. By rev-vdW-DF2's static energies this ending would take up more Si even at the film's Si-poor limit, so a lone fragment here binds to a face that would probably be partly covered. The solid TiSi2 of a cycle's reactions is the usual form, against which this one's static energy is -0.015 eV an atom in rev-vdW-DF2. The film is taken to be this form of the crystal, though it may grow in another, or be amorphous.", "method": "Plane-wave PAW DFT in our DFT code. rev-vdW-DF2 made the structures and vibrations, from starts that learned potentials proposed, and r²SCAN+rVV10, optB88-vdW and RPBE are single points on those structures. optB88-vdW is close kin to rev-vdW-DF2, so their agreement shows little, and RPBE has no dispersion, so it binds large fragments too weakly. A star marks what is adsorbed. Each fragment is alone in its cell on a clean face, where a film that grows is crowded and rough. Energies are electronic, with no zero-point energy unless they say so. The slab is Ti30Si60, with its lowest 50 atoms held, in a cell of 1.36 nm² by 25 Å, with a dipole correction. Its k-mesh is 2×2 shifted for structures and 3×3 for energies, which are extrapolated from a Gaussian smearing of 0.2 eV. Each energy had a search for lower electronic states. rev-vdW-DF2's also tested for a magnet, and the other methods have spin only where it found one. Wavenumbers are with the slab held still, so by the reduced mass the stretch of a bond to one of its atoms is too low, by up to about half where that atom is much the lighter. Reactants and products are each at their lowest found, and apart, from runs that aren't among those timed here. Atoms count as bonded within 1.22 times the sum of their covalent radii plus 0.1 Å, and hollows of different stacking aren't told apart.", "search": "The learned potential PET-MAD began 18 scans and 40 guesses with the bonds half made, and refined the lowest, which it also tried at 24 other places. Another learned potential climbed from 32 copies of the lowest tops. DFT tried 4 of the lowest paths, and a lower one may exist. Moves between sites and conformers are taken to be faster than the step. One calculator jumped between all these structures, which is the likely cause of any warning on its trajectory's energy.", "known_errors": ["Against 15 barriers of small molecules on Ru, Rh, Ir and NiAl, derived from measurements (three are those of functionals that match molecular beams, one of them RPBE), the mean absolute error was 0.41 eV (46% of the mean size) in rev-vdW-DF2, 0.50 (55%) in r²SCAN+rVV10, 0.35 (39%) in optB88-vdW and 0.16 (18%) in RPBE. On average rev-vdW-DF2 put the 7 from the gas 0.56 eV (77%) too low, the 5 splittings on the surface 0.29 eV (31%) too low and the 3 recombinations 0.28 eV (22%) too high. In rev-vdW-DF2, 29 differences between them of over 0.2 eV (0.87 on average) were 58% off, and 86% had the right sign. So rev-vdW-DF2 missed our pass mark (0.2 eV and 25%, with differences under 50% off and 85% right in sign). RPBE met it. Trends between faces are barely tested. No measured case had a halogen, a precursor or a large ligand, or was on Mo or a silicide.", "A random 162 steps were searched again on PET-MAD alone, about three times as hard and from another seed. In rev-vdW-DF2 its top was over 0.1 eV lower (about 14% of a typical barrier) in 24, and that much higher in 11. Only 10 of the lower ones were converged saddles that lead to the products, and those were at most 0.5 eV lower.", "As a test of the program alone, VASP made r²SCAN+rVV10 single points on the same structures for 1099 steps of smaller fragments without spin. Its barriers differed from our DFT code's by a mean 0.004 eV (0.6% of their mean size), and by at most 0.03."], "outcome": "The top is a saddle that was converged on DFT's forces, with a negative curvature along its mode. DFT relaxations from its two sides gave the structures before and after it. Those could stop at 0.05 eV/Å, so either may be a shelf and no true minimum.", "top_above_the_reactants_eV": {"rev-vdW-DF2": 0.51, "r²SCAN+rVV10": 0.6, "optB88-vdW": 0.53, "RPBE": 0.56, "range": "0.09 eV, 16% of their mean size (0.09 eV without RPBE)"}, "reaction_energy_eV": {"rev-vdW-DF2": -0.17, "r²SCAN+rVV10": -0.29, "optB88-vdW": -0.13, "RPBE": -0.21, "range": "0.16 eV, 80% of their mean size (0.16 eV without RPBE)", "signs": "agree"}, "rates": {"about": "By transition-state theory, at kT/h over the highest in free energy of the top and the two sides, with no tunnelling, diffusion or count of equivalent paths. Where two fragments meet, a constant is per site, and is to be multiplied by both coverages. The adsorbate's atoms vibrate harmonically on a rigid slab, with imaginary modes and those under 50 cm⁻¹ raised to that, which understates the entropy of what is loosely bound.", "°C": [200, 300, 400], "forward": {"rev-vdW-DF2_zero_point_change_to_the_top_eV": -0.08, "rev-vdW-DF2_prefactor_over_the_top_at_300_°C_per_s": "8.9e+12", "log10_rate_constant_per_s": {"rev-vdW-DF2": [8.3, 9.2, 9.8], "r²SCAN+rVV10": [7.3, 8.4, 9.1], "optB88-vdW": [8.1, 9.0, 9.6], "RPBE": [7.7, 8.7, 9.4], "range": [1.0, 0.8, 0.7], "range_without_RPBE": [1.0, 0.8, 0.7]}}, "backward": {"rev-vdW-DF2_zero_point_change_to_the_top_eV": -0.04, "rev-vdW-DF2_prefactor_over_the_top_at_300_°C_per_s": "7.7e+12", "log10_rate_constant_per_s": {"rev-vdW-DF2": [6.0, 7.2, 8.1], "r²SCAN+rVV10": [3.7, 5.4, 6.5], "optB88-vdW": [6.3, 7.4, 8.3], "RPBE": [5.1, 6.5, 7.5], "range": [2.6, 2.0, 1.8], "range_without_RPBE": [2.6, 2.0, 1.8]}}}, "in_rev-vdW-DF2": {"apart": {"SiH2Br*": "Si to 1 Si and 1 Ti; H to 1 Ti", "H*": "H to 1 Si", "SiHBr*": "Si to 2 Si"}, "along_the_path": {"before": {"eV_against_the_top_on_the_structures_mesh": -0.49, "parting_Si1–H2_Å": 1.56, "bonded": "Si to 1 Si and 1 Ti; H to 1 Ti"}, "top": {"eV_against_the_top_on_the_structures_mesh": 0.0, "parting_Si1–H2_Å": 2.21, "bonded": "Si to 1 Si and 1 Ti; H to 1 Si and 1 Ti"}, "after": {"eV_against_the_top_on_the_structures_mesh": -0.03, "parting_Si1–H2_Å": 2.55, "bonded": "Si to 1 Si and 1 Ti; H to 1 Si and 2 Ti"}}, "at_the_top": {"bonds_to_the_slab_Å": {"Si1–Si(s)": [2.34], "Si1–Ti(s)": [2.61], "H2–Si(s)": [1.67], "H2–Ti(s)": [1.96]}, "own_bonds_Å": {"Si1–H3": 1.5, "Si1–Br4": 2.27}, "bader_charge_e": -0.71, "bader_charges_e": {"Si1": 1.13, "H2": -0.56, "H3": -0.62, "Br4": -0.66}, "work_function_eV": {"clean": 4.95, "with_it": 5.06}, "d_band_centre_of_the_bonded_atoms_when_clean_eV": 1.01, "largest_move_of_a_slab_atom_Å": 0.25, "wavenumbers_cm-1": "310i 31 39 91 196 268 401 505 722 963 1207 2108", "structure_Å": "Si1 0.00 0.00 1.33; H2 -0.11 2.00 0.39; H3 -0.98 0.66 2.25; Br4 1.26 -1.27 2.73; Ti(s) 0.71 0.91 -1.01; Si(s) -1.12 -1.25 -0.30; Si(s) 0.63 3.45 0.01"}}, "run_times": ["a search for a fragment's poses with the learned potential PET-MAD (94 atoms): 139 s on 16 vCPUs (AMD EPYC).", "a search for a step's saddles with the learned potential PET-MAD (94 atoms): 1,228 s on 16 vCPUs (Intel Xeon).", "rev-vdW-DF2 search for a saddle and its ends in our DFT code, with the learned potential PET-MAD choosing the steps, 2 runs (94 atoms): 372 to 2,507 s each on 16 vCPUs (Intel Xeon).", "rev-vdW-DF2 relaxation of a slab in our DFT code (90 atoms): 52 s on 16 vCPUs (Intel Xeon).", "rev-vdW-DF2 single point on a slab in our DFT code, with a search for lower electronic states, 3 runs (90 to 94 atoms): 31 to 466 s each on 16 vCPUs (AMD EPYC, Intel Xeon).", "r²SCAN+rVV10 single point on a slab in our DFT code, with a search for lower electronic states, 2 runs (90 to 94 atoms): 119 to 152 s each on 16 vCPUs (AMD EPYC).", "optB88-vdW single point on a slab in our DFT code, with a search for lower electronic states, 2 runs (90 to 94 atoms): 33 to 86 s each on 16 vCPUs (AMD EPYC, Intel Xeon).", "RPBE single point on a slab in our DFT code, with a search for lower electronic states, 2 runs (90 to 94 atoms): 32 to 44 s each on 16 vCPUs (AMD EPYC).", "searches for saddles and their ends with a learned potential, and not DFT (94 atoms): 30 s on one shared H100.", "rev-vdW-DF2 force constants of an adsorbate by finite differences in our DFT code (94 atoms): 866 s on 16 vCPUs (Intel Xeon)."]}